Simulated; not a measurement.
{"subject": "Diffusion of Zr along the (10-13)[1-210] symmetric tilt boundary of Ru (hcp)", "series": ["Solutes and the host's own atoms diffusing along the (10-13)[1-210] symmetric tilt boundary of Ru (hcp), in which the moving element changes", "Diffusion of Zr along grain boundaries of Ru (hcp), in which the boundary changes", "Diffusion of Zr along the (10-13)[1-210] symmetric tilt boundary of metals, in which the host changes"], "method": "Plane-wave PAW r²SCAN, at a cutoff of 450 eV, with no spin–orbit coupling, zero-point energy, tunnelling or entropy. The periodic cell has 132 sites and one defect, 8.1 Å from its images. Its size is fixed, as are the atoms at its second boundary, 13.5 Å away. The perfect crystal's cell has 96 sites, and meshes that are about as dense. A learned potential proposed the defect's forms and the hops between them, some of several atoms at once, within about 4.5 Å of the boundary. An optimiser of ours then relaxed on r²SCAN's forces the forms that might be lowest, and the forms and saddles of the lowest routes, aiming at 0.03 eV/Å, on 6 k-points and with a Gaussian smearing of 0.25 eV. Those runs had no spin. It passed by those of the host's hops that the potential, corrected by the case's DFT results, put about 0.3 eV or more under their route's top. Hops in which atoms pass from site to site in a ring round the cell were left out. Each relaxed hop was traced from end to end, in steps that move no atom by more than about 1 Å, so a short one may have no points but its ends and its top. No frequencies were calculated. Each energy is a single point on 30 k-points, with a search for lower electronic states, extrapolated from a smearing of 0.15 eV. There the program solves a few k-points and interpolates to the rest, and the search's trials take a coarser mesh. The other methods are such single points on r²SCAN's deciding structures, on 30 k-points, scaled to their own volume of Ru: PBEsol (360 eV, lengths × 0.9954) and RPBE (360 eV, lengths × 1.0116). Lengths, charges and moments are r²SCAN's. A route is a chain of hops that carries Zr on without end, at least partly along the named direction, and its migration barrier is its highest point over that defect's lowest form. A guest and its vacancy or extra atom travel together, within about half the cell's width, so routes on which they part are left out. Each activation energy counts from the lowest state in its own cell, so where the boundary binds the mover it can have a higher one than the crystal and still carry more. An activation energy adds the cost of forming that defect from the lowest state of Zr in the same cell, with the host's atoms taken from or given to the perfect crystal.", "known_errors": "In random cases without a gap, a second search, twice as hard and on another potential, changed the easiest direction's value by 0.03 eV on average (2% of the mean value), and by over 0.1 eV in 4 of 32, and the other direction's by 0.02 eV on average (1% of the mean value), and by over 0.1 eV in 3 of 32. In tests, mostly of metals' grain boundaries, a new search in a cell of about twice the area changed the easiest direction's value by 0.15 eV on average (8% of the mean value), and by over 0.1 eV in 7 of 12, and the other direction's by 0.13 eV on average (6% of the mean value), and by over 0.1 eV in 3 of 11. One ordered boundary or interface at 0 K isn't a real one, which is more disordered and has many routes.", "lab_check": "This sort missed its lab check, of activation energies in metals. Differences between guests in one metal were off by 0.41 eV, or 148% of their measured size. Differences between metals' self-diffusion were off by 0.50 eV, or 54% of their measured size. Most guests' measurements are of the triple product, which includes segregation, and were compared with the route's top over the guest in the perfect crystal. The median of three of our higher-energy boundaries stood for a polycrystal. Each was taken in its easiest direction, though a real polycrystal needs the harder ones too.", "clean_boundary": {"method": "r²SCAN", "crystal": "hcp", "disorientation_deg": 62.47, "energy_J_m2": 0.772, "excess_volume_A": 0.11, "work_of_separation_J_m2": 5.85, "roomiest_hole_radius_A": 2.06, "roomiest_hole_radius_in_the_bulk_A": 1.89, "repeat_in_coincidence_cells": 1, "found_by": "A search of 1,768 trials on interatomic potentials, ranked by the learned PET-MAD, varied the grains' slide, the boundary's number of atoms and its repeat, at the crystal's composition. r²SCAN relaxed the lowest candidates, and this is the lowest of those that ended soundly, or the simplest that ties with it."}, "in_the_perfect_crystal": [{"defect": "Zr on a site", "searched": {"PET-MAD": {"starts": 5, "forms": 1}, "r²SCAN": {"forms": 1}}, "forms": [{"form": "A", "Zr": {"neighbours_A": {"Ru": [2.71, 2.71, 2.71, 2.71, 2.71, 2.71, 2.76, 2.76, 2.76, 2.77, 2.77, 2.77]}, "next_atom_beyond_those_A": 3.77, "Voronoi_volume_A3": 14.5, "from_the_nearest_Ru_site_A": 0.0, "Bader_charge_e": 1.58}, "over_the_lowest_form_eV": {"r²SCAN": 0.0}}], "lowest_form_over_the_lowest_state_of_Zr_here_eV": {"r²SCAN": 0.0, "PBEsol": 0.0, "RPBE": 0.0}}, {"defect": "Zr in place of Ru, with one Ru vacancy", "searched": {"PET-MAD": {"starts": 40, "forms": 10, "paths": 38}, "r²SCAN": {"forms": 4, "paths": 3}}, "forms": [{"form": "A", "Zr": {"neighbours_A": {"Ru": [2.63, 2.63, 2.66, 2.66, 2.77, 2.77, 2.81, 2.89, 2.89, 2.89, 2.89]}, "next_atom_beyond_those_A": 3.56, "Voronoi_volume_A3": 16.4, "from_the_nearest_Ru_site_A": 0.29, "Bader_charge_e": 1.59}, "emptiest_Ru_site_before_it_was_emptied": {"neighbours_A": {"Ru": [2.64, 2.64, 2.64, 2.64, 2.64, 2.64, 2.7, 2.7, 2.7, 2.7, 2.7, 2.7]}, "next_atom_beyond_those_A": 3.78, "Voronoi_volume_A3": 13.5}, "nearest_atom_to_that_site_now_A": 2.35, "Zr_to_that_A": 2.35, "over_the_lowest_form_eV": {"r²SCAN": 0.0}}, {"form": "B", "Zr": {"neighbours_A": {"Ru": [2.65, 2.65, 2.68, 2.7, 2.72, 2.72, 2.81, 2.81, 2.86, 2.86, 2.99]}, "next_atom_beyond_those_A": 3.56, "Voronoi_volume_A3": 16.2, "from_the_nearest_Ru_site_A": 0.24, "Bader_charge_e": 1.58}, "emptiest_Ru_site_before_it_was_emptied": {"neighbours_A": {"Ru": [2.64, 2.64, 2.64, 2.64, 2.64, 2.64, 2.7, 2.7, 2.7, 2.7, 2.7, 2.7]}, "next_atom_beyond_those_A": 3.78, "Voronoi_volume_A3": 13.5}, "nearest_atom_to_that_site_now_A": 2.46, "Zr_to_that_A": 2.46, "over_the_lowest_form_eV": {"r²SCAN": 0.1}}, {"form": "C", "Zr": {"neighbours_A": {"Ru": [2.71, 2.71, 2.71, 2.71, 2.71, 2.72, 2.76, 2.76, 2.77, 2.77, 2.77, 2.77]}, "next_atom_beyond_those_A": 3.77, "Voronoi_volume_A3": 14.5, "from_the_nearest_Ru_site_A": 0.01, "Bader_charge_e": 1.57}, "emptiest_Ru_site_before_it_was_emptied": {"neighbours_A": {"Ru": [2.64, 2.64, 2.64, 2.64, 2.64, 2.64, 2.7, 2.7, 2.7, 2.7, 2.7, 2.7]}, "next_atom_beyond_those_A": 3.78, "Voronoi_volume_A3": 13.5}, "nearest_atom_to_that_site_now_A": 2.61, "Zr_to_that_A": 4.68, "over_the_lowest_form_eV": {"r²SCAN": 0.42}}], "lowest_form_over_the_lowest_state_of_Zr_here_eV": {"r²SCAN": 2.4, "PBEsol": 2.6, "RPBE": 2.27}, "main_hops": [{"hop": 1, "between_forms": ["B", "B"], "atoms_that_move_A": [["Zr", 2.22]], "Zr_at_the_top": {"neighbours_A": {"Ru": [2.48, 2.5, 2.51, 2.54, 2.94, 2.94, 2.94, 2.94]}, "next_atom_beyond_those_A": 3.5, "Voronoi_volume_A3": 17.7, "Bader_charge_e": 1.56}, "top_over_its_two_ends_eV": {"r²SCAN": [0.84, 0.84]}, "top_over_the_lowest_form_eV": {"r²SCAN": 0.94}}, {"hop": 2, "between_forms": ["B", "one that isn't listed"], "atoms_that_move_A": [["Ru", 2.63]], "Ru_at_the_top": {"neighbours_A": {"Ru": [2.4, 2.45, 2.45, 2.55, 2.8, 2.8, 2.89, 2.89]}, "next_atom_beyond_those_A": 3.32, "Voronoi_volume_A3": 16.8, "Bader_charge_e": 0.03}, "top_over_the_lowest_form_eV": {"r²SCAN": 2.29}}, {"hop": 3, "between_forms": ["B", "C"], "atoms_that_move_A": [["Ru", 2.6]], "Ru_at_the_top": {"neighbours_A": {"Ru": [2.39, 2.44, 2.44, 2.56, 2.81, 2.81, 2.82, 2.82]}, "next_atom_beyond_those_A": 3.44, "Voronoi_volume_A3": 16.7, "Bader_charge_e": 0.03}, "top_over_its_two_ends_eV": {"r²SCAN": [2.26, 1.94]}, "top_over_the_lowest_form_eV": {"r²SCAN": 2.35}}], "lowest_route_in_any_direction": {"hops_in_a_repeat": 6, "repeat_A": 2.7, "highest_hop": 3, "migration_barrier_eV": {"r²SCAN": 2.35, "PBEsol": 2.42, "RPBE": 2.16}}}, {"defect": "Zr as an interstitial, or on a site beside an interstitial Ru atom", "not_calculated": "The learned potential put this defect's forms, and any routes that it found, over 1 eV above another's."}], "at_the_boundary": [{"defect": "Zr on a site", "searched": {"PET-MAD": {"starts": 24, "forms": 8}, "r²SCAN": {"forms": 1}}, "forms": [{"form": "A", "Zr": {"height_A": 0.0, "neighbours_A": {"Ru": [2.74, 2.74, 2.78, 2.78, 2.79, 2.79, 2.79, 2.79, 2.86, 2.86, 2.86, 2.86]}, "next_atom_beyond_those_A": 3.76, "Voronoi_volume_A3": 15.8, "from_the_nearest_Ru_site_A": 0.13, "Bader_charge_e": 1.62}, "over_the_lowest_form_eV": {"r²SCAN": 0.0}}], "lowest_form_over_the_lowest_state_of_Zr_here_eV": {"r²SCAN": 0.0, "PBEsol": 0.0, "RPBE": 0.0}}, {"defect": "Zr in place of Ru, with one Ru vacancy", "searched": {"PET-MAD": {"starts": 174, "forms": 148, "paths": 334}, "r²SCAN": {"forms": 21, "paths": 15, "further_tops_looked_at": 4}}, "forms": [{"form": "A", "Zr": {"height_A": 0.01, "neighbours_A": {"Ru": [2.48, 2.67, 2.67]}, "next_atom_beyond_those_A": 3.02, "Voronoi_volume_A3": 18.9, "from_the_nearest_Ru_site_A": 1.27, "Bader_charge_e": 1.67}, "emptiest_Ru_site_before_it_was_emptied": {"height_A": 1.26, "neighbours_A": {"Ru": [2.51, 2.6, 2.6, 2.6, 2.65, 2.65, 2.7, 2.7, 2.7, 2.7, 2.78]}, "next_atom_beyond_those_A": 3.69, "Voronoi_volume_A3": 13.8}, "nearest_atom_to_that_site_now_A": 1.28, "Zr_to_that_A": 1.28, "over_the_lowest_form_eV": {"r²SCAN": 0.0}}, {"form": "B", "Zr": {"height_A": 0.11, "neighbours_A": {"Ru": [2.65, 2.71, 2.71, 2.79, 2.79, 2.84, 2.84, 2.92, 2.92, 3.01, 3.01]}, "next_atom_beyond_those_A": 3.64, "Voronoi_volume_A3": 17.5, "from_the_nearest_Ru_site_A": 0.32, "Bader_charge_e": 1.61}, "emptiest_Ru_site_before_it_was_emptied": {"height_A": 1.26, "neighbours_A": {"Ru": [2.51, 2.6, 2.6, 2.6, 2.65, 2.65, 2.7, 2.7, 2.7, 2.7, 2.78]}, "next_atom_beyond_those_A": 3.69, "Voronoi_volume_A3": 13.8}, "nearest_atom_to_that_site_now_A": 2.46, "Zr_to_that_A": 2.46, "over_the_lowest_form_eV": {"r²SCAN": 0.62}}, {"form": "C", "Zr": {"height_A": 1.18, "neighbours_A": {"Ru": [2.54, 2.64, 2.68, 2.69, 2.73, 2.75, 2.76, 2.81, 2.88, 3.04]}, "next_atom_beyond_those_A": 3.41, "Voronoi_volume_A3": 16.6, "from_the_nearest_Ru_site_A": 0.24, "Bader_charge_e": 1.57}, "emptiest_Ru_site_before_it_was_emptied": {"height_A": 1.26, "neighbours_A": {"Ru": [2.51, 2.6, 2.6, 2.6, 2.65, 2.65, 2.7, 2.7, 2.7, 2.7, 2.78]}, "next_atom_beyond_those_A": 3.69, "Voronoi_volume_A3": 13.8}, "nearest_atom_to_that_site_now_A": 2.4, "Zr_to_that_A": 2.5, "over_the_lowest_form_eV": {"r²SCAN": 1.05}}, {"form": "D", "Zr": {"height_A": 1.17, "neighbours_A": {"Ru": [2.52, 2.68, 2.69, 2.71, 2.73, 2.74, 2.76, 2.76, 2.78, 2.79, 2.83]}, "next_atom_beyond_those_A": 3.5, "Voronoi_volume_A3": 14.9, "from_the_nearest_Ru_site_A": 0.15, "Bader_charge_e": 1.54}, "emptiest_Ru_site_before_it_was_emptied": {"height_A": 1.26, "neighbours_A": {"Ru": [2.51, 2.6, 2.6, 2.6, 2.65, 2.65, 2.7, 2.7, 2.7, 2.7, 2.78]}, "next_atom_beyond_those_A": 3.69, "Voronoi_volume_A3": 13.8}, "nearest_atom_to_that_site_now_A": 2.39, "Zr_to_that_A": 3.67, "over_the_lowest_form_eV": {"r²SCAN": 1.58}}, {"form": "E", "Zr": {"height_A": 0.0, "neighbours_A": {"Ru": [2.64, 2.64, 2.67, 2.68, 2.72, 2.72, 2.73, 2.73, 2.84, 2.84, 2.97]}, "next_atom_beyond_those_A": 3.59, "Voronoi_volume_A3": 15.8, "from_the_nearest_Ru_site_A": 0.17, "Bader_charge_e": 1.56}, "emptiest_Ru_site_before_it_was_emptied": {"height_A": 0.0, "neighbours_A": {"Ru": [2.63, 2.63, 2.64, 2.64, 2.64, 2.64, 2.7, 2.7, 2.7, 2.7, 2.7, 2.7]}, "next_atom_beyond_those_A": 3.77, "Voronoi_volume_A3": 13.4}, "nearest_atom_to_that_site_now_A": 2.54, "Zr_to_that_A": 2.54, "over_the_lowest_form_eV": {"r²SCAN": 1.73}}, {"form": "F", "Zr": {"height_A": 0.01, "neighbours_A": {"Ru": [2.66, 2.68, 2.68, 2.68, 2.69, 2.69, 2.75, 2.75, 2.76, 2.76, 2.78, 2.78]}, "next_atom_beyond_those_A": 3.73, "Voronoi_volume_A3": 14.3, "from_the_nearest_Ru_site_A": 0.01, "Bader_charge_e": 1.55}, "emptiest_Ru_site_before_it_was_emptied": {"height_A": 1.26, "neighbours_A": {"Ru": [2.51, 2.6, 2.6, 2.6, 2.65, 2.65, 2.7, 2.7, 2.7, 2.7, 2.78]}, "next_atom_beyond_those_A": 3.69, "Voronoi_volume_A3": 13.8}, "nearest_atom_to_that_site_now_A": 2.36, "Zr_to_that_A": 4.68, "over_the_lowest_form_eV": {"r²SCAN": 1.99}}, {"form": "G", "Zr": {"height_A": 1.15, "neighbours_A": {"Ru": [2.52, 2.69, 2.69, 2.74, 2.74, 2.78, 2.78, 2.78, 2.79, 2.82, 2.85]}, "next_atom_beyond_those_A": 3.58, "Voronoi_volume_A3": 15.2, "from_the_nearest_Ru_site_A": 0.16, "Bader_charge_e": 1.55}, "emptiest_Ru_site_before_it_was_emptied": {"height_A": 1.33, "neighbours_A": {"Ru": [2.6, 2.64, 2.64, 2.65, 2.65, 2.66, 2.7, 2.7, 2.71, 2.71, 2.78, 2.78]}, "next_atom_beyond_those_A": 3.75, "Voronoi_volume_A3": 13.7}, "nearest_atom_to_that_site_now_A": 2.46, "Zr_to_that_A": 4.5, "over_the_lowest_form_eV": {"r²SCAN": 2.14}}], "lowest_form_over_the_lowest_state_of_Zr_here_eV": {"r²SCAN": 1.13, "PBEsol": 1.25, "RPBE": 1.09}, "main_hops": [{"hop": 1, "between_forms": ["A", "D"], "atoms_that_move_A": [["Ru", 2.69], ["Zr", 1.18]], "Zr_at_the_top": {"height_A": 1.03, "neighbours_A": {"Ru": [2.5, 2.68, 2.69, 2.69, 2.7, 2.77, 2.78, 2.79, 2.85, 2.87, 2.9]}, "next_atom_beyond_those_A": 3.45, "Voronoi_volume_A3": 15.3, "Bader_charge_e": 1.56}, "top_over_its_two_ends_eV": {"r²SCAN": [2.45, 0.87]}, "top_over_the_lowest_form_eV": {"r²SCAN": 2.45}}, {"hop": 2, "between_forms": ["C", "D"], "atoms_that_move_A": [["Ru", 2.28]], "Ru_at_the_top": {"height_A": 0.04, "neighbours_A": {"Ru": [2.43, 2.56, 2.61, 2.75, 2.98, 3.07], "Zr": [3.01]}, "next_atom_beyond_those_A": 3.15, "Voronoi_volume_A3": 18.1, "Bader_charge_e": 0.03, "moment_muB": 0.98}, "top_over_its_two_ends_eV": {"r²SCAN": [1.4, 0.87]}, "top_over_the_lowest_form_eV": {"r²SCAN": 2.45}}, {"hop": 3, "between_forms": ["B", "G"], "atoms_that_move_A": [["Ru", 2.67], ["Zr", 2.3]], "Zr_at_the_top": {"height_A": 0.97, "neighbours_A": {"Ru": [2.46, 2.63, 2.67, 2.81, 2.82, 2.85, 2.94, 2.98, 3.02, 3.04, 3.04]}, "next_atom_beyond_those_A": 3.5, "Voronoi_volume_A3": 17.0, "Bader_charge_e": 1.6}, "top_over_its_two_ends_eV": {"r²SCAN": [2.74, 1.21]}, "top_over_the_lowest_form_eV": {"r²SCAN": 3.35}}, {"hop": 4, "between_forms": ["one that isn't listed", "E"], "atoms_that_move_A": [["Ru", 2.52]], "Ru_at_the_top": {"height_A": 0.64, "neighbours_A": {"Ru": [2.46, 2.46, 2.47, 2.56]}, "next_atom_beyond_those_A": 2.89, "Voronoi_volume_A3": 17.3, "Bader_charge_e": -0.02}, "top_over_the_lowest_form_eV": {"r²SCAN": 3.98}}, {"hop": 5, "between_forms": ["E", "F"], "atoms_that_move_A": [["Ru", 2.62]], "Ru_at_the_top": {"height_A": 0.66, "neighbours_A": {"Ru": [2.33, 2.4, 2.54, 2.58, 2.85, 2.88, 2.93]}, "next_atom_beyond_those_A": 3.3, "Voronoi_volume_A3": 17.1, "Bader_charge_e": -0.02}, "top_over_its_two_ends_eV": {"r²SCAN": [2.26, 2.0]}, "top_over_the_lowest_form_eV": {"r²SCAN": 4.0}}], "lowest_route_along_[1-210]": {"hops_in_a_repeat": 7, "repeat_A": {"[1-210]": 2.7, "[30-3-2]": 0.0}, "highest_hop": 2, "migration_barrier_eV": {"r²SCAN": 2.45, "PBEsol": 2.53, "RPBE": 2.28}}, "lowest_route_along_[30-3-2]": {"hops_in_a_repeat": 19, "repeat_A": {"[1-210]": 1.35, "[30-3-2]": 8.22}, "highest_hop": 5, "migration_barrier_eV": {"r²SCAN": 4.0, "PBEsol": 4.16, "RPBE": 3.7}}}, {"defect": "Zr as an interstitial, or on a site beside an interstitial Ru atom", "not_calculated": "The learned potential put this defect's forms, and any routes that it found, over 1 eV above another's."}], "result": {"in the perfect crystal": {"carried_in_r²SCAN_by": "Zr in place of Ru, with one Ru vacancy", "activation_energy_eV": {"r²SCAN": 4.75, "PBEsol": 5.02, "RPBE": 4.43}}, "along [1-210]": {"carried_in_r²SCAN_by": "Zr in place of Ru, with one Ru vacancy", "activation_energy_eV": {"r²SCAN": 3.58, "PBEsol": 3.78, "RPBE": 3.36}}, "along [30-3-2]": {"carried_in_r²SCAN_by": "Zr in place of Ru, with one Ru vacancy", "activation_energy_eV": {"r²SCAN": 5.13, "PBEsol": 5.41, "RPBE": 4.78}}, "segregation_energy_eV_negative_if_bound": {"r²SCAN": -0.98, "PBEsol": -1.0, "RPBE": -0.91}, "easiest_top_over_the_lowest_state_in_the_perfect_crystal_eV": {"r²SCAN": 2.6, "PBEsol": 2.78, "RPBE": 2.45}, "easiest_direction_less_the_perfect_crystal_eV": {"r²SCAN": -1.17, "PBEsol": -1.24, "RPBE": -1.07}, "agreement": "The methods agree on the sign. In r²SCAN, PBEsol and RPBE the activation energy is lower along the boundary. They span 0.17 eV, or 14% of the largest.", "with_the_segregation_energy_counted": {"about": "That difference plus the segregation energy is the change in the activation energy of the flux of Zr, while it's dilute and in equilibrium with the perfect crystal. A strongly bound one soon fills its sites, and then gains less.", "easiest_direction_less_the_perfect_crystal_eV": {"r²SCAN": -2.15, "PBEsol": -2.24, "RPBE": -1.98}, "agreement": "The methods agree on the sign. In r²SCAN, PBEsol and RPBE that flux has a lower activation energy along the boundary. They span 0.26 eV, or 12% of the largest."}, "log10_rates": {"about": "The common logarithm of (kT/h) exp(−E/kT), per second, with that activation energy as E. The prefactor is assumed, and entropies and correlation are left out, so it may be off by a few powers of ten.", "at_100_C": {"easiest direction": {"r²SCAN": -35.5, "PBEsol": -38.2, "RPBE": -32.5, "spread": 5.7}, "perfect crystal": {"r²SCAN": -51.3, "PBEsol": -54.9, "RPBE": -46.9, "spread": 8.0}}, "at_400_C": {"easiest direction": {"r²SCAN": -13.7, "PBEsol": -15.2, "RPBE": -12.0, "spread": 3.2}, "perfect crystal": {"r²SCAN": -22.4, "PBEsol": -24.4, "RPBE": -20.0, "spread": 4.4}}}}, "structures": {"of": "Zr in place of Ru, with one Ru vacancy, at the boundary, relaxed in r²SCAN", "cell_A": [[8.1123, 0.0, 0.0], [4.0562, 8.2173, 0.0], [0.0, 0.0, 26.9493]], "boundary_at_z_A": 13.47, "symbols": "Ru Ru Ru Ru Ru Ru Ru Ru Ru Ru Ru Ru Ru Ru Ru Ru Ru Ru Ru Ru Ru Ru Ru Ru Ru Ru Ru Ru Ru Ru Ru Ru Ru Ru Ru Ru Ru Ru Ru Ru Ru Ru Ru Ru Ru Ru Ru Ru Ru Ru Ru Ru Ru Ru Ru Ru Ru Ru Ru Ru Ru Ru Ru Ru Ru Ru Ru Ru Ru Ru Ru Ru Ru Ru Ru Ru Ru Ru Ru Ru Ru Ru Ru Ru Ru Ru Ru Ru Ru Ru Ru Ru Ru Ru Ru Ru Ru Ru Ru Ru Ru Ru Ru Ru Ru Ru Ru Ru Ru Ru Ru Ru Ru Ru Ru Ru Ru Ru Ru Ru Ru Ru Ru Ru Ru Ru Ru Ru Ru Ru Zr", "lowest_form_A": [[2.03, 3.55, 0.0], [-0.68, 7.32, 0.0], [2.03, 1.07, 1.26], [0.68, 5.48, 1.33], [0.68, 5.48, 25.62], [2.03, 1.07, 25.69], [4.73, 3.55, 0.0], [2.03, 7.32, 0.0], [4.73, 1.07, 1.26], [3.38, 5.48, 1.33], [3.38, 5.48, 25.62], [4.73, 1.07, 25.69], [7.44, 3.55, 0.0], [4.73, 7.32, 0.0], [7.44, 1.07, 1.26], [6.08, 5.48, 1.33], [6.08, 5.48, 25.62], [7.44, 1.07, 25.69], [0.68, 3.08, 2.33], [-0.68, 7.54, 2.62], [-0.68, 5.1, 3.58], [2.03, 1.34, 3.85], [0.67, 7.1, 4.83], [0.68, 3.34, 5.0], [0.68, 0.89, 6.05], [-0.68, 5.32, 6.24], [2.03, 2.9, 7.26], [0.67, 7.33, 7.46], [0.67, 4.89, 8.49], [0.69, 1.12, 8.67], [-0.68, 6.91, 9.72], [2.02, 3.13, 9.9], [2.05, 0.66, 10.88], [0.67, 5.14, 11.17], [0.68, 2.71, 12.11], [-0.68, 4.43, 13.47], [2.0, 0.98, 13.48], [0.68, 2.71, 14.84], [0.67, 5.14, 15.78], [2.05, 0.66, 16.07], [2.02, 3.13, 17.05], [-0.68, 6.91, 17.23], [0.69, 1.12, 18.28], [0.67, 4.88, 18.46], [0.67, 7.33, 19.49], [2.03, 2.9, 19.69], [-0.68, 5.32, 20.71], [0.68, 0.89, 20.9], [0.68, 3.34, 21.95], [0.68, 7.1, 22.12], [2.03, 1.34, 23.1], [-0.68, 5.1, 23.37], [-0.68, 7.54, 24.32], [0.68, 3.08, 24.62], [3.38, 3.08, 2.33], [2.03, 7.54, 2.62], [2.03, 5.1, 3.58], [4.73, 1.34, 3.85], [3.38, 7.1, 4.83], [3.38, 3.33, 5.02], [3.38, 0.89, 6.05], [2.03, 5.33, 6.24], [4.73, 2.9, 7.26], [3.38, 7.32, 7.46], [3.38, 4.88, 8.49], [3.38, 1.12, 8.68], [2.02, 6.88, 9.65], [4.74, 3.13, 9.9], [4.71, 0.65, 10.88], [3.38, 5.14, 11.16], [3.38, 2.73, 12.15], [2.06, 7.15, 12.22], [1.98, 4.69, 13.48], [4.76, 0.98, 13.47], [2.06, 7.15, 14.74], [3.38, 2.73, 14.8], [3.38, 5.14, 15.78], [4.71, 0.65, 16.07], [4.74, 3.13, 17.05], [2.02, 6.88, 17.3], [3.38, 1.12, 18.27], [3.38, 4.88, 18.46], [3.38, 7.32, 19.49], [4.73, 2.9, 19.69], [2.03, 5.34, 20.72], [3.38, 0.89, 20.9], [3.38, 3.33, 21.93], [3.38, 7.1, 22.12], [4.73, 1.34, 23.1], [2.03, 5.1, 23.37], [2.03, 7.54, 24.33], [3.38, 3.08, 24.62], [6.08, 3.08, 2.33], [4.73, 7.54, 2.62], [4.73, 5.1, 3.58], [7.44, 1.34, 3.85], [6.08, 7.1, 4.83], [6.08, 3.34, 5.0], [6.08, 0.89, 6.05], [4.73, 5.34, 6.24], [7.44, 2.89, 7.25], [6.1, 7.33, 7.46], [6.09, 4.89, 8.49], [6.07, 1.12, 8.67], [4.74, 6.88, 9.65], [7.44, 3.12, 9.9], [7.44, 0.69, 10.85], [6.09, 5.14, 11.17], [6.08, 2.71, 12.11], [4.7, 7.15, 12.21], [4.78, 4.69, 13.48], [7.44, 0.87, 13.48], [4.7, 7.15, 14.74], [6.08, 2.71, 14.84], [6.09, 5.14, 15.78], [7.44, 0.69, 16.1], [7.44, 3.12, 17.05], [4.74, 6.88, 17.3], [6.07, 1.12, 18.28], [6.09, 4.88, 18.46], [6.1, 7.33, 19.49], [7.44, 2.89, 19.7], [4.73, 5.34, 20.72], [6.08, 0.89, 20.9], [6.08, 3.34, 21.94], [6.08, 7.1, 22.12], [7.44, 1.34, 23.1], [4.73, 5.1, 23.37], [4.73, 7.54, 24.33], [6.08, 3.08, 24.62], [-0.68, 6.91, 13.48]], "top_of_the_easiest_route_A": [[2.03, 3.55, 0.0], [-0.68, 7.32, 0.0], [2.03, 1.07, 1.26], [0.68, 5.48, 1.33], [0.68, 5.48, 25.62], [2.03, 1.07, 25.69], [4.73, 3.55, 0.0], [2.03, 7.32, 0.0], [4.73, 1.07, 1.26], [3.38, 5.48, 1.33], [3.38, 5.48, 25.62], [4.73, 1.07, 25.69], [7.44, 3.55, 0.0], [4.73, 7.32, 0.0], [7.44, 1.07, 1.26], [6.08, 5.48, 1.33], [6.08, 5.48, 25.62], [7.44, 1.07, 25.69], [0.67, 3.08, 2.33], [-0.68, 7.54, 2.62], [-0.68, 5.1, 3.57], [2.02, 1.34, 3.85], [0.67, 7.1, 4.82], [0.67, 3.34, 5.0], [0.67, 0.88, 6.05], [-0.68, 5.34, 6.23], [2.02, 2.89, 7.24], [0.69, 7.33, 7.45], [0.67, 4.89, 8.48], [0.66, 1.12, 8.65], [-0.68, 6.88, 9.63], [2.02, 3.11, 9.87], [1.98, 0.7, 10.85], [0.72, 5.08, 11.15], [0.68, 2.69, 12.15], [-0.66, 4.61, 13.54], [2.02, 0.94, 13.52], [-0.63, 7.12, 14.82], [0.69, 2.7, 14.83], [0.7, 5.12, 15.79], [2.04, 0.68, 16.1], [2.04, 3.12, 17.07], [-0.66, 6.88, 17.33], [0.68, 1.12, 18.28], [0.69, 4.88, 18.47], [0.7, 7.32, 19.5], [2.04, 2.89, 19.7], [-0.67, 5.33, 20.72], [0.68, 0.89, 20.9], [0.68, 3.34, 21.95], [0.68, 7.1, 22.12], [2.03, 1.34, 23.1], [-0.67, 5.1, 23.38], [-0.67, 7.54, 24.33], [0.68, 3.08, 24.62], [3.38, 3.08, 2.33], [2.03, 7.54, 2.62], [2.03, 5.1, 3.57], [4.73, 1.34, 3.84], [3.37, 7.1, 4.82], [3.38, 3.33, 5.01], [3.38, 0.88, 6.06], [2.02, 5.33, 6.23], [4.72, 2.9, 7.25], [3.36, 7.32, 7.47], [3.36, 4.88, 8.49], [3.37, 1.12, 8.69], [2.0, 6.92, 9.72], [4.71, 3.15, 9.9], [4.77, 0.72, 10.85], [3.35, 5.13, 11.19], [3.39, 2.67, 12.15], [2.02, 4.53, 13.48], [4.78, 0.94, 13.52], [2.11, 6.95, 13.44], [3.39, 2.72, 14.82], [3.37, 5.16, 15.76], [4.78, 0.68, 16.11], [4.73, 3.14, 17.06], [2.04, 6.92, 17.25], [3.4, 1.12, 18.29], [3.39, 4.89, 18.46], [3.38, 7.33, 19.49], [4.74, 2.9, 19.7], [2.04, 5.33, 20.71], [3.39, 0.88, 20.9], [3.39, 3.34, 21.95], [3.38, 7.1, 22.12], [4.74, 1.34, 23.11], [2.03, 5.1, 23.37], [2.03, 7.54, 24.33], [3.38, 3.08, 24.63], [6.08, 3.08, 2.32], [4.73, 7.54, 2.62], [4.73, 5.1, 3.57], [7.43, 1.34, 3.84], [6.08, 7.1, 4.82], [6.08, 3.33, 5.01], [6.08, 0.89, 6.04], [4.72, 5.34, 6.23], [7.43, 2.9, 7.25], [6.07, 7.33, 7.44], [6.07, 4.89, 8.48], [6.07, 1.12, 8.65], [4.72, 6.88, 9.67], [7.44, 3.15, 9.9], [7.39, 0.68, 10.85], [6.03, 5.09, 11.13], [6.08, 2.71, 12.15], [4.57, 7.12, 12.21], [4.73, 4.67, 13.48], [7.46, 0.94, 13.49], [4.81, 7.12, 14.7], [6.08, 2.72, 14.83], [6.09, 5.12, 15.8], [7.43, 0.64, 16.09], [7.46, 3.13, 17.05], [4.73, 6.88, 17.3], [6.1, 1.12, 18.28], [6.1, 4.88, 18.47], [6.09, 7.32, 19.49], [7.45, 2.9, 19.7], [4.74, 5.33, 20.72], [6.09, 0.89, 20.91], [6.09, 3.33, 21.94], [6.09, 7.1, 22.12], [7.44, 1.34, 23.11], [4.74, 5.1, 23.38], [4.74, 7.54, 24.33], [6.08, 3.08, 24.63], [-0.67, 7.07, 12.28]]}, "run_times": ["search for forms and paths on the learned potential PET-MAD, 16 runs (95 to 132 atoms): 2 to 2,544 s each on 8 vCPUs (AMD EPYC, Intel Xeon).", "search for forms and paths on the learned potential PET-MAD, 2 runs (131 to 133 atoms): 1,574 to 5,373 s each on 16 vCPUs (AMD EPYC).", "force constants on the learned potential PET-MAD, from which DFT's optimiser starts, 12 runs (131 to 132 atoms): 55 to 159 s each on 8 vCPUs (AMD EPYC, Intel Xeon).", "r²SCAN relaxations of forms, paths and saddles in the DFT code, 14 runs (131 to 132 atoms): 13 to 129 s each on one H100.", "r²SCAN single point, with a search for lower electronic states, in the DFT code, 13 runs (131 to 132 atoms): 47 to 80 s each on one H100.", "PBEsol stresses of the perfect crystal, for its lattice, in the DFT code (2 atoms): 13 s on 16 vCPUs (AMD EPYC).", "PBEsol single point, with a search for lower electronic states, in the DFT code, 6 runs (131 to 132 atoms): 22 to 34 s each on one H100.", "RPBE stresses of the perfect crystal, for its lattice, in the DFT code (2 atoms): 13 s on 16 vCPUs (AMD EPYC).", "RPBE single point, with a search for lower electronic states, in the DFT code, 6 runs (131 to 132 atoms): 23 to 33 s each on one H100.", "r²SCAN single point, with a search for lower electronic states, in the DFT code (132 atoms): 51 s on one H200.", "PBEsol single point, with a search for lower electronic states, in the DFT code (132 atoms): 24 s on one H200.", "RPBE single point, with a search for lower electronic states, in the DFT code (132 atoms): 26 s on one H200.", "r²SCAN relaxations of forms, paths and saddles in the DFT code, 8 runs (95 to 96 atoms): 235 to 656 s each on 8 vCPUs (AMD EPYC 9755).", "r²SCAN single point, with a search for lower electronic states, in the DFT code, 8 runs (95 to 96 atoms): 676 to 1,275 s each on 8 vCPUs (AMD EPYC, AMD EPYC 9755, Intel Xeon 6975P-C).", "PBEsol single point, with a search for lower electronic states, in the DFT code, 4 runs (95 to 96 atoms): 238 to 504 s each on 8 vCPUs (AMD EPYC, AMD EPYC 9755).", "RPBE single point, with a search for lower electronic states, in the DFT code, 4 runs (95 to 96 atoms): 251 to 564 s each on 8 vCPUs (AMD EPYC, AMD EPYC 9755)."]}